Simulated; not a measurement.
{"formula": "Zr5Zn2Sb", "space_group": "I4/mcm", "property": "orbital make-up of the electronic states", "method": {"name": "r²SCAN, with Löwdin's projections of the states", "program": "our DFT code", "known_error": "In our tests on 61 crystals, our DFT code and VASP agreed within 0.05 eV on a centre and 1 point on a share nine times in ten, but another choice of orbitals often changes a share by 10 to 60% of itself, and typically moves a centre by 0.1 eV, or by 0.3 for an early metal's d and 0.7 for a metal's p."}, "notes": ["Our DFT code projects the states on free atoms' orbitals, made orthogonal by Löwdin's method, and our own script averages over energy, so counts and shares are approximate.", "A shell's centre is the mean energy of the middle 80% of its filled states, over all its element's atoms, and its marks are the means around their 10% and 90% points. Its count includes its share of the bonds, so a formally empty shell has one too.", "In our tests against measurement (in arXiv:1505.05245 and arXiv:2007.11150), r²SCAN put the d states of Zn and Cd 1.6 to 3.2 eV too high.", "Energies are from the Fermi level, and states are counted down to −17 eV. A shell may have gaps between its marks, so its centre is a mean and needn't be a level. Weight in a distant band can pull a mark far out, and the centre too.", "Densities of states are of both spins, and are converged to about 5%, except beside narrow peaks and in dips. Those at the Fermi level are averaged over about 0.1 eV, so beside a steep edge they take in its tail.", "The rest of the states lies in shells that aren't named, such as most elements' outer s, or in no orbital, as between the atoms. Most metals' empty p shells aren't projected on, so their neighbours' counts and shares take in part of that weight.", "These states are calculated without spin–orbit coupling, which would split Sb 5p.", "The remaining notes are on the crystal's structure and ground state.", "r²SCAN can give a metal moments that are too large, or that the real one lacks, and can choose the wrong order."], "structure": {"cell": {"a": 7.253, "c": 12.768}, "sites": [["Zr", "4c", 0, 0, 0], ["Zr", "16l", 0.1634, 0.6634, 0.1477], ["Zn", "8h", 0.3713, 0.8713, 0], ["Sb", "4a", 0, 0, 0.25]], "relaxed_in": "r²SCAN", "starting_structure": "a calculated one from the Alexandria database"}, "values": {"filled_shells": {"Zr 4d": {"electrons_per_atom": 3.3, "centre_eV": -1.55, "lower_mark_eV": -4.6, "upper_mark_eV": -0.3}, "Zn 3d": {"electrons_per_atom": 9.9, "centre_eV": -7.11, "lower_mark_eV": -7.4, "upper_mark_eV": -6.9}, "Sb 5s": {"electrons_per_atom": 1.5, "centre_eV": -10.4, "lower_mark_eV": -10.6, "upper_mark_eV": -8.2}, "Sb 5p": {"electrons_per_atom": 3.7, "centre_eV": -3.74, "lower_mark_eV": -4.8, "upper_mark_eV": -1.9}}, "states_at_the_fermi_level_per_eV_per_atom": 0.68, "mean_states_per_eV_per_atom_in_ranges_from_the_fermi_level": {"−1.5 to 0 eV": 1.03, "−0.3 to 0 eV": 0.72, "0 to 0.3 eV": 0.92, "0 to 1.5 eV": 0.68}, "shares_at_the_fermi_level_percent": {"Zr 4d": 85, "Sb 5p": 1, "Zn 3d": 1, "the rest": 13}, "states_at_the_fermi_level_per_eV_per_atom_of_its_element": {"Zr 4d": 0.92, "Zn 3d": 0.017, "Sb 5s": 0.015, "Sb 5p": 0.079}}, "ground_state": {"method": "r²SCAN", "program": "our DFT code", "energy_above_hull_meV_per_atom": 51, "magnetic_order": "ferromagnetic"}, "notes_on_the_results": {"notes": ["Within 1.5 eV of the Fermi level the density of states, per eV and atom and averaged over about 0.1 eV, is highest (1.27) at −0.95 eV. It stays above half of that from −1.63 to +0.68 eV, which reaches beyond those 1.5 eV. Within 1.5 eV of the Fermi level it is lowest (0.42) at +1.30 eV."]}, "run_times": {"this_property": ["Our DFT code, r²SCAN single point with density of states (16 atoms, 6×6×6 k-mesh, 11×11×11 k-mesh for the density of states, spin-polarised): 59 s on 16 vCPUs (AMD EPYC)."]}}